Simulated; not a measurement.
{"formula": "V2SiO5", "space_group": "Fddd", "property": "orbital make-up of the electronic states", "method": {"name": "r²SCAN+U (U = 1 eV on V), with Löwdin's projections of the states", "program": "our DFT code", "known_error": "In our tests on eleven compounds of Cr to Ni, VASP's U, which acts on other orbitals than our DFT code's, gave the d states 1 to 9 points more of the valence edge, in one made the lowest empty state another band's, and moved the d states' centre up by up to 0.4 eV and the anion's p down by up to 0.6 in the five where those were compared, while another choice of orbitals often changes a share by 10 to 60% of itself."}, "notes": ["Our DFT code projects the states on free atoms' orbitals, made orthogonal by Löwdin's method, and our own script averages over energy, so counts and shares are approximate.", "A shell's centre is the mean energy of the middle 80% of its filled states, over all its element's atoms, and its marks are the means around their 10% and 90% points. Its count includes its share of the bonds, so a formally empty shell has one too.", "What a shell has below the lowest energy that is counted, as in the 2s bands of N, O and F, is left out, so its count can be short.", "Energies are from the valence-band top, and states are counted down to −12 eV. A shell may have gaps between its marks, so its centre is a mean and needn't be a level. Weight in a distant band can pull a mark far out, and the centre too.", "The U lowers the filled states of the shell that it acts on and raises the empty ones, so these figures depend on its size.", "The shares of the highest filled and the lowest empty state are means over any states that are degenerate with them. Those within 0.3 eV can differ, since a flatter band nearby can outweigh that state.", "The rest of the states lies in shells that aren't named, such as most elements' outer s, or in no orbital, as between the atoms. Most metals' empty p shells aren't projected on, so their neighbours' counts and shares take in part of that weight.", "The remaining notes are on the crystal's structure and ground state.", "In our tests on oxides, the gap in r²SCAN with a U missed measured ones by 0.5 eV on average, and was about as often too wide as too narrow.", "r²SCAN+U can choose the wrong magnetic order, or give one to a crystal that really has none.", "With a U, an order of the d orbitals can distort a crystal far more than it really does."], "caution": "The crystal's structure or ground state is in some doubt; see the notes after the results.", "values": {"filled_shells": {"V 3d": {"electrons_per_atom": 3.1, "centre_eV": -2.43, "lower_mark_eV": -6.3, "upper_mark_eV": -0.4}, "Si 3p": {"electrons_per_atom": 0.9, "centre_eV": -6.26, "lower_mark_eV": -7.4, "upper_mark_eV": -3.7}, "O 2p": {"electrons_per_atom": 5.1, "centre_eV": -4.59, "lower_mark_eV": -7.4, "upper_mark_eV": -2.6}}, "shares_within_0.3_eV_of_the_valence_band_top_percent": {"V 3d": 75, "O 2p": 23, "the rest": 2}, "shares_within_0.3_eV_of_the_conduction_band_bottom_percent": {"V 3d": 89, "O 2p": 9, "Si 3p": 1, "the rest": 1}, "shares_of_the_highest_filled_state_percent": {"V 3d": 70, "O 2p": 28, "the rest": 1}, "shares_of_the_lowest_empty_state_percent": {"V 3d": 91, "O 2p": 7, "the rest": 1}}, "structure": {"origin_choice": 2, "cell": {"a": 7.503, "b": 7.689, "c": 12.448}, "sites": [["V", "16c", 0, 0, 0], ["Si", "8b", 0.125, 0.125, 0.625], ["O", "8a", 0.125, 0.125, 0.125], ["O", "32h", 0.003, 0.0004, 0.3042]], "relaxed_in": "r²SCAN+U (U = 1 eV on V)", "starting_structure": "a calculated one from the Alexandria database"}, "ground_state": {"method": "r²SCAN+U", "program": "our DFT code", "energy_above_hull_meV_per_atom": 0, "magnetic_order": "antiferromagnetic"}, "notes_on_the_results": {"notes": ["The remaining notes are on the crystal's structure and ground state.", "The crystal's relaxation began in space group I4_1/amd with 16 atoms in the primitive cell, and didn't keep that symmetry.", "The electrons with a U may settle in several states, and this is the lowest that a search found in this cell."]}, "run_times": {"this_property": ["Our DFT code, r²SCAN+U single point with density of states (16 atoms, 5×5×5 k-mesh, 11×11×11 k-mesh for the density of states, spin-polarised): 63 s on 16 vCPUs (Intel Xeon)."]}}